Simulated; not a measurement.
{"formula": "NaRuF5", "space_group": "C2/c", "property": "band gap", "method": {"name": "HSE06, without phonons or spin–orbit coupling", "program": "dft", "known_error": "In our one test on a magnet of a 4d or 5d metal HSE06's gap was about 2 eV wider than the measured one, and in 44 magnetic insulators of 3d metals it missed by 0.7 eV on average."}, "notes": ["Excitations within a partly filled d shell can absorb light far below this gap.", "Coordinates of k are in the reciprocal axes of the conventional cell.", "The remaining notes are on the crystal's structure and ground state.", "r²SCAN can choose the wrong magnetic order, or give one to a crystal that really has none."], "caution": "The crystal's structure or ground state is in some doubt; see the notes after the results.", "structure": {"cell": {"a": 9.07, "b": 6.608, "c": 7.535, "beta": 114.58}, "sites": [["Na", "4e", 0, 0.469, 0.25], ["Ru", "4a", 0, 0, 0], ["F", "4e", 0, 0.0928, 0.25], ["F", "8f", 0.0182, 0.2886, 0.9693], ["F", "8f", 0.2245, 0.0252, 0.6189]], "relaxed_in": "r²SCAN", "starting_structure": "a calculated one from the Alexandria database"}, "values": {"band_gap_eV": 2.77, "gap_type": "direct", "valence_top_at": "zone-boundary point k = (0, 0, 0.5)", "conduction_bottom_at": "zone-boundary point k = (0, 0, 0.5)", "least_direct_gap_eV": 2.77}, "ground_state": {"method": "r²SCAN", "program": "dft", "energy_above_hull_meV_per_atom": 5, "band_gap_eV": 0.92, "magnetic_order": "antiferromagnetic"}, "notes_on_the_results": {"notes": ["The valence bands are as high at the zone-boundary point k = (1, 0, −0.5), to within 0.01 eV.", "The conduction bands are as low at the zone-boundary point k = (0.5, 0.5, −0.5), to within 0.01 eV.", "The remaining notes are on the crystal's structure and ground state.", "The ground state leaves out spin–orbit coupling, which is strong on Ru, and can change or remove the moments, and with them the order and any gap."]}, "run_times": {"this_property": ["HSE06 single point with band energies (14 atoms, 45 k-points, bands at 7 k-points, spin-polarised): 34 s on 16 vCPUs (AMD EPYC)."]}}